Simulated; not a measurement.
{"formula": "TeSe5", "space_group": "C2", "property": "point defect", "of": {"defect": "P on Se's site", "site": ["Se", "2b", 0, 0.9516, 0.5]}, "method": {"name": "DD-RSH-CAM supercell at one k-point, with the atoms held where r²SCAN+rVV10 left them after a search in PBEsol, and corrected for its size", "program": "VASP 6.6.1, with our DFT code for the band gap and the permittivities, and pydefect 0.10.1 for the correction", "known_error": "Four deep acceptors' levels were 0.4 to 1.2 eV deeper than measured."}, "notes": ["Charges from +1 to −1 were calculated, in a supercell of 48 atoms whose images lie 11.4 Å apart. There, at one mean-value k-point, away from Γ, VASP relaxed eleven defect structures with PBEsol, and then, with r²SCAN+rVV10, the best at each charge that the defect held. A relaxation stops, often at its first step in the second functional, once it is predicted to gain under 4 meV more in the first or 8 meV in the second, and that gain is counted. One that runs out of steps may have up to 50 meV left. The size correction (after Kumagai and Oba) uses a static permittivity of 12.1 to 19.0 by axis. Of three sites it is on the one that is lowest at a charge of −1, by 0.11 and 0.17 eV in PBEsol. Its other charges were started only there, and on another site its levels may differ. Of the five sites that Se has, only three were calculated.", "Only the nearest neighbours are listed, so longer bonds may be left out.", "The remaining notes are on the crystal's structure and ground state.", "Without spin–orbit coupling, a narrow gap in r²SCAN+rVV10 of a compound of Sb, Te, Hg or Tl can be too wide as well as too narrow."], "caution": "Some of these results are doubtful; see the notes after them.", "values": {"host_band_gap_eV": 1.35, "stable_charges": [1, -1], "transition_levels": [{"charges": "+1/-1", "above_valence_band_eV": 0.55, "below_conduction_band_eV": 0.8}]}, "structure": {"cell": {"a": 7.542, "b": 4.278, "c": 10.382, "beta": 90.66}, "sites": [["Te", "2a", 0, 0, 0], ["Se", "2b", 0, 0.9516, 0.5], ["Se", "4c", 0.1146, 0.6126, 0.3391], ["Se", "4c", 0.1149, 0.6164, 0.824]], "relaxed_in": "r²SCAN+rVV10", "starting_structure": "a calculated one, made by putting other elements into a structure from the Materials Project or the Crystallography Open Database and relaxing it with the learned potential PET-OMat"}, "ground_state": {"method": "r²SCAN+rVV10", "program": "our DFT code", "energy_above_hull_meV_per_atom": 1, "magnetic_order": "none"}, "notes_on_the_results": {"notes": ["VASP then ran DD-RSH-CAM on two of the defect's structures and on the perfect cell, with the atoms held. Those are the states that were stable in r²SCAN or might become so, and the hybrid hasn't tested any other charge. The valence-band top is the perfect cell's highest level, moved by r²SCAN's step from its k-point to the true top, and the gap of 1.3 eV is DD-RSH-CAM's by our DFT code. These values leave out spin–orbit coupling, which narrows the ground state's gap by 0.03 eV. DD-RSH-CAM's share of exact exchange falls from 100% at short range to 8% at long range, which is the inverse of the crystal's electronic permittivity, and is half way between at 0.4 Å.", "As the Fermi level rises through the gap, the defect's charge goes from +1 to −1. (+1/−1) lies 0.55 eV above the valence-band top and 0.80 eV below the conduction-band bottom. It takes more than one electron at once (negative U), and there the charge 0 lies 0.52 eV higher by a hydrogen-like estimate.", "Counting from the valence-band top, the study from r²SCAN+rVV10's energies, in HSE06's gap of 1.4 eV, has (+1/−1) at 0.37 eV. That puts (+1/−1) 1.01 eV below HSE06's conduction-band bottom. Not all of that study's levels are settled.", "At a charge of −1, it has 3 Se at 2.30 to 2.63 Å, where Se had 2 Se at 2.38 Å. At a charge of +1, it has 3 Se at 2.31 to 2.35 Å, where Se had 2 Se at 2.38 Å, and 2 Se atoms have moved 0.8 to 0.9 Å off their sites.", "The remaining notes are on the crystal's structure and ground state.", "The crystal's relaxation began in space group P1 with 6 atoms in the primitive cell, and ended within 0.03 Å of the higher symmetry of space group C2."]}, "run_times": {"this_property": ["Our DFT code, r²SCAN DFPT permittivity and Born charges with their ground state (6 atoms, 168 k-points, 1,014-point k-mesh for the density and further k-points of its own for the field's response): 3.9 min on 16 vCPUs (AMD EPYC).", "Our DFT code, RPA@r²SCAN dielectric matrix at one q-point with its ground state (6 atoms, 4 k-points, 699 empty bands, 150 eV screening cutoff): 11 s on 16 vCPUs (AMD EPYC).", "Our DFT code, DD-RSH-CAM single point (6 atoms, 96 k-points): 2.1 min on 16 vCPUs (AMD EPYC).", "Our DFT code, DD-RSH-CAM's screened stand-in single point with band energies (6 atoms, 96 k-points, bands at 6 k-points): 3.8 min on 16 vCPUs (AMD EPYC).", "Our DFT code, r²SCAN single point, 2 runs (6 atoms): 14 s (60 k-points) and 28 s (252 k-points) on 4 vCPUs (Intel Xeon).", "Our DFT code, r²SCAN single point with band energies, 5 runs (6 atoms): from 8 s (60 k-points, bands at 15 k-points) to 53 s (60 k-points, bands at 166 k-points) on 4 vCPUs, summing to 2.1 min.", "Our DFT code, HSE06 single point with band energies (6 atoms, 96 k-points, bands at 7 k-points): 2.3 min on 16 vCPUs (Intel Xeon).", "Our DFT code, r²SCAN DFPT Γ-point phonons, permittivity and Born charges with their ground state (6 atoms, 168 k-points, 1,014-point k-mesh for the density and further k-points of its own for the field's response): 5.0 min on 16 vCPUs (Intel Xeon).", "pydefect, finite-size charge corrections, 12 runs: 2 to 3 s each on 4 vCPUs (AMD EPYC), summing to 28 s.", "Its runs, timed or not, include those on the perfect crystal, and the semilocal search for the defect's structures."]}}